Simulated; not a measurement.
{"formula": "BaNiZrS3", "space_group": "Cmcm", "property": "plasma frequency and Fermi velocity", "method": {"name": "r²SCAN", "program": "The DFT code and BoltzTraP2 26.3.1", "known_error": "In our tests on 28 metals, its plasma frequencies missed the measured ones by 13% in the median and were mostly too high, most of all in the magnets Fe and FeSn, at 1.7 and 2.6 times the measured."}, "notes": ["BoltzTraP2 interpolated the bands from 2711 irreducible k-points. The sums over the Fermi surface are at 300 K, without spin–orbit coupling. The plasma frequency is Drude's, unscreened. All electrons are taken to have one mean free path λ, which isn't calculated. Correlations that make electrons heavier are left out."], "caution": "Some of these results are doubtful; see the notes after them.", "values": {"plasma_frequency_eV": 0.51, "rms_fermi_velocity_1e5_m_per_s": 1.39, "resistivity_times_mean_free_path_1e-16_ohm_m2": 288, "lowest_plasma_frequency_eV": 0.22, "highest_plasma_frequency_eV": 0.68, "resistivity_times_mean_free_path_along_best_axis_1e-16_ohm_m2": 169, "resistivity_times_mean_free_path_along_worst_axis_1e-16_ohm_m2": null}, "structure": {"cell": {"a": 3.79, "b": 13.561, "c": 9.655}, "sites": [["Ba", "4c", 0, 0.2592, 0.25], ["Ni", "4c", 0, 0.5313, 0.25], ["Zr", "4a", 0, 0, 0], ["S", "4c", 0, 0.938, 0.25], ["S", "8f", 0, 0.3723, 0.5588]], "relaxed_in": "r²SCAN", "starting_structure": "a calculated one from the Alexandria database"}, "ground_state": {"method": "r²SCAN", "program": "dft", "energy_above_hull_meV_per_atom": 17, "magnetic_order": "none"}, "notes_on_the_results": {"notes": ["The plasma frequency is 0.68 eV along a, 0.51 along c and 0.22 along b, with a root mean square of 0.51. On their own k-mesh, these sums have 0.10 states per eV and atom at the Fermi level.", "The resistivity times λ is 169 × 10⁻¹⁶ Ω m² along a, 273 along c and 1200 along b, with a harmonic mean of 288. A product of over 999 isn't given as a value, since it is only rough, and the k-mesh's noise can make it far too low.", "In this method it has few carriers, whose number rests on a slight overlap of the bands, so these figures are only rough.", "The remaining notes are on the crystal's structure and ground state.", "The ground state's bands, in r²SCAN, touch or overlap only slightly, and that functional can close a real gap."]}, "run_times": {"this_property": ["r²SCAN single point with band energies, 10 runs (12 atoms, 180 k-points): from 9 s (bands at 66 k-points) to 40 s (bands at 1,355 k-points) on 16 vCPUs (AMD EPYC), summing to 3.5 min.", "BoltzTraP2, band interpolation and Boltzmann transport, 5 runs (12 atoms, 5 bands): from 3 s (66 irreducible k-points) to 53 s (2,711 irreducible k-points) on 4 vCPUs (AMD EPYC), summing to 69 s.", "Together these used 60 vCPU-minutes."]}}